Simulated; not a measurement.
{"formula": "Sc2CF2", "space_group": "P-3m1", "property": "effective masses", "method": {"name": "r²SCAN+rVV10 without spin–orbit coupling or phonons, as the bare bands' conductivity masses, averaged over each edge's carriers at 300 K", "program": "The DFT code and BoltzTraP2 26.3.1", "known_error": "In our tests against HSE06 with spin–orbit coupling, r²SCAN's mean masses were 8% off for the electrons of 12 semiconductors and 13% off for the holes of nine, which were mostly too light."}, "notes": ["A carrier's mass is the harmonic mean over directions.", "The distance to the next band is the least at one k-point, among the states within 0.1 eV of the edge.", "Values are capped at 50 mₑ. A heavier mass is only rough, and the interpolation's noise can make it far too light.", "The remaining notes are on the crystal's structure and ground state.", "The gap in r²SCAN+rVV10 is typically 20 to 30% too narrow, by our tests."], "values": {"electron_mass_mₑ": 0.66, "electron_masses_by_direction_mₑ": {"in the ab plane": 0.52, "along c": 1.5}, "electron_density_of_states_mass_mₑ": 1.8, "effective_density_of_conduction_states_at_300_K_per_cm3": 6.1e+19, "conduction_bottom_at": "M", "distance_to_the_next_conduction_band_eV": 2.76, "hole_mass_mₑ": 2.0, "hole_masses_by_direction_mₑ": {"in the ab plane": 1.3, "along c": "over 50"}, "hole_density_of_states_mass_mₑ": 5.4, "effective_density_of_valence_states_at_300_K_per_cm3": 3.1e+20, "valence_top_at": "Γ", "distance_to_the_next_valence_band_eV": 0.0}, "structure": {"cell": {"a": 3.302, "c": 6.435}, "sites": [["Sc", "2d", "1/3", "2/3", 0.1954], ["C", "1a", 0, 0, 0], ["F", "2d", "1/3", "2/3", 0.6367]], "relaxed_in": "r²SCAN+rVV10", "starting_structure": "a calculated one from the Open Quantum Materials Database"}, "ground_state": {"method": "r²SCAN+rVV10", "program": "dft", "energy_above_hull_meV_per_atom": 0, "magnetic_order": "none"}, "notes_on_the_results": {"notes": ["Holes, whose edge lies at Γ: 1.32 mₑ in the ab plane and 59 along c, with a harmonic mean of 1.96. Their density-of-states mass, with all bands and valleys, is 5.36 mₑ. Two bands meet at the edge."]}, "run_times": {"this_property": ["r²SCAN+rVV10 single point with band energies, 5 runs (5 atoms, 196 k-points): from 4 s (bands at 320 k-points) to 6 s (bands at 255 k-points) on 4 vCPUs (AMD EPYC), summing to 25 s.", "BoltzTraP2, band interpolation and Boltzmann transport (5 atoms, 3 bands, 604 irreducible k-points): 17 s on 4 vCPUs (AMD EPYC).", "Together these used 2.8 vCPU-minutes."]}}